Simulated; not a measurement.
{"formula": "TiPd3", "space_group": "P6_3/mmc", "property": "dilute substitutional solute", "of": {"solute": "Cu"}, "method": {"name": "r²SCAN supercell, relaxed in a fixed cell and corrected for its strain", "program": "dft", "known_error": "In pure non-magnetic metals, plain r²SCAN missed 22 measured heats of solution by 0.13 eV on average and up to 0.5, 32 changes of volume by 0.6 Å³ and up to 3.8, with transition metals' the worst, and 18 bindings with a vacancy by 0.07 eV and up to 0.2, and all three heats at saturation were 0.3 to 0.7 eV too high; no compound was checked."}, "notes": ["One atom of Cu took the place of one of Ti or Pd in a supercell of 48 atoms that repeats every 9.5 Å, and the atoms were relaxed in the fixed cell. Each of four unlike sites was calculated.", "An element's sites are numbered in the order in which the structure lists them."], "values": {"replaces": "Ti", "site": ["Ti", "2c", "1/3", "2/3", 0.25], "heat_of_solution_from_its_element_eV": -0.57, "chemical_potential_of_the_replaced_atom_for_that_heat_from_its_element_eV": -2.16, "heat_of_solution_at_saturation_eV": -0.48, "change_of_volume_Å3_per_solute_atom": -2.0}, "structure": {"cell": {"a": 5.506, "c": 8.993}, "sites": [["Ti", "2a", 0, 0, 0], ["Ti", "2c", "1/3", "2/3", 0.25], ["Pd", "6g", 0.5, 0, 0], ["Pd", "6h", 0.8336, 0.6672, 0.25]], "relaxed_in": "r²SCAN", "starting_structure": "a calculated one from the Materials Project"}, "ground_state": {"method": "r²SCAN", "program": "dft", "energy_above_hull_meV_per_atom": 0, "magnetic_order": "none"}, "notes_on_the_results": {"notes": ["Its heat of solution on Ti2 is −0.57 eV, counted from fcc Cu (space group Fm-3m), so dissolving it gives off heat. That is for the growth of the host that favours the solute most, with a chemical potential, counted from the element at 0 K, of −2.16 eV for Ti, in equilibrium with solid TiPd₅ (structure by analogy). The heat would be −0.04 eV on Ti1, 0.02 eV on Pd1 and 0.04 eV on Pd2, in the growth that favours each. So those differences needn't be site preferences. The Cu prefers the site of Ti2 to that of Pd1 by 1.13 eV where the host is grown poorest in Ti, and the site of Pd1 to that of Ti2 by 1.03 eV where it is poorest in Pd. At saturation the heat on Ti2 is −0.48 eV, with chemical potentials, counted from the elements at 0 K, of −0.10 eV for Cu and −2.16 eV for Ti, in equilibrium with solid TiPd₅ (structure by analogy) and solid TiPd₆Cu₅ from OQMD. That heat depends on how stable solid TiPd₅ and solid TiPd₆Cu₅ really are, for which only a predicted structure was used. With little or no cost even then, it may dissolve far beyond the dilute limit, or form a compound that isn't listed.", "With the Cu on Ti2, relaxing moves the nearest atoms: 12 Pd by 0.02 Å outwards. The Cu stays on the site, and as nearest neighbours has 12 Pd at 2.77 Å. By the cell's stress and the host's bulk modulus, each atom of Cu would shrink the crystal by 2.0 Å³, or 13% of a mean atom's volume. The Cu has next to no moment.", "On Ti1 the Cu would change the volume by −1.6 Å³, and has 12 Pd at 2.76 Å. On Pd1 it would change the volume by −2.4 Å³, and has 8 Pd at 2.70 Å and 4 Ti at 2.78 Å. On Pd2 it would change the volume by −2.3 Å³, and has 8 Pd at 2.69 Å and 4 Ti at 2.78 to 2.81 Å.", "No site between the atoms was calculated. Each cell was relaxed again after the Cu had been pushed 0.3 Å off its place, so that no symmetry could hold it. That gained no more than 0.02 eV. A lower form may still have been missed. Zero-point motion and the entropy of vibrations are left out."]}, "run_times": {"this_property": ["Choice of a supercell: 2 s on 16 vCPUs (AMD EPYC).", "r²SCAN single point (16 atoms, 648 k-points): 96 s on 4 vCPUs (Intel Xeon Platinum 8175M).", "r²SCAN single point, 10 runs: from 15 s (16 atoms, 648 k-points) to 3.5 min (48 atoms, 6×6×6 k-mesh) on 16 vCPUs (AMD EPYC), summing to 12 min.", "r²SCAN relaxation in a fixed cell, 12 runs (48 atoms, 25 k-points): from 16 s (4 steps) to 61 s (5 steps) on 16 vCPUs (AMD EPYC), summing to 8.6 min.", "Together these used 5.7 vCPU-hours.", "Its runs, timed or not, include those on the perfect crystal, but not any shared ones behind its elements' energies and its competing phases."]}}